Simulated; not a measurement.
{"formula": "Lu3Ni8Al", "space_group": "P6_3/mmc", "property": "plasma frequency and Fermi velocity", "method": {"name": "r²SCAN", "program": "The DFT code and BoltzTraP2 26.3.1", "known_error": "In our tests on 28 metals, its plasma frequencies missed the measured ones by 13% in the median and were mostly too high, most of all in the magnets Fe and FeSn, at 1.7 and 2.6 times the measured."}, "notes": ["BoltzTraP2 interpolated the bands from 2349 irreducible k-points. The sums over the Fermi surface are at 300 K, without spin–orbit coupling. The plasma frequency is Drude's, unscreened. All electrons are taken to have one mean free path λ, which isn't calculated. Correlations that make electrons heavier are left out."], "caution": "The crystal's structure or ground state is in some doubt; see the notes after the results.", "values": {"plasma_frequency_eV": 2.36, "rms_fermi_velocity_1e5_m_per_s": 1.96, "resistivity_times_mean_free_path_1e-16_ohm_m2": 19.0, "lowest_plasma_frequency_eV": 2.09, "highest_plasma_frequency_eV": 2.83, "resistivity_times_mean_free_path_along_best_axis_1e-16_ohm_m2": 13.2, "resistivity_times_mean_free_path_along_worst_axis_1e-16_ohm_m2": 24.4}, "structure": {"cell": {"a": 4.952, "c": 15.711}, "sites": [["Lu", "2c", "1/3", "2/3", 0.25], ["Lu", "4f", "1/3", "2/3", 0.0413], ["Ni", "2a", 0, 0, 0], ["Ni", "2b", 0, 0, 0.25], ["Ni", "12k", 0.1656, 0.3312, 0.6258], ["Al", "2d", "1/3", "2/3", 0.75]], "relaxed_in": "r²SCAN", "starting_structure": "a calculated one from the Materials Project"}, "ground_state": {"method": "r²SCAN", "program": "dft", "energy_above_hull_meV_per_atom": 13, "magnetic_order": "none"}, "notes_on_the_results": {"notes": ["The plasma frequency is 2.09 eV in the ab plane and 2.83 along c, with a root mean square of 2.36. On their own k-mesh, these sums have 0.77 states per eV and atom at the Fermi level.", "The resistivity times λ is 24.4 × 10⁻¹⁶ Ω m² in the ab plane and 13.2 along c, with a harmonic mean of 19.0.", "The remaining notes are on the crystal's structure and ground state.", "Learned potentials relaxed some other structures of this formula and put them higher, and DFT didn't calculate them, so one may still be lower."]}, "run_times": {"this_property": ["r²SCAN single point with band energies, 21 runs (24 atoms, 192 k-points): from 15 s (bands at 28 k-points) to 2.5 min (bands at 293 k-points) on 16 vCPUs, summing to 24 min.", "BoltzTraP2, band interpolation and Boltzmann transport, 6 runs (24 atoms): from 4 s (18 bands, 160 irreducible k-points) to 70 s (18 bands, 2,349 irreducible k-points) on 4 vCPUs (AMD EPYC), summing to 1.8 min.", "Together these used 6.6 vCPU-hours."]}}